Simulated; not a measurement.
{"formula": "C2N3S3", "space_group": "P2_1/c", "property": "band gap", "method": {"name": "HSE06, without phonons or spin–orbit coupling", "program": "dft"}, "notes": ["Whether the gap is direct is judged in the zone of the magnetic cell, which is twice as large as the crystal's primitive cell and folds its bands.", "The remaining notes are on the crystal's structure and ground state.", "r²SCAN+rVV10 can choose the wrong magnetic order, or give one to a crystal that really has none."], "structure": {"cell": {"a": 9.33, "b": 3.573, "c": 14.919, "beta": 104.67}, "sites": [["C", "4e", 0.1746, 0.2423, 0.0843], ["C", "4e", 0.3205, 0.1224, 0.6274], ["N", "4e", 0.1503, 0.1919, 0.9943], ["N", "4e", 0.187, 0.192, 0.7566], ["N", "4e", 0.4047, 0.0698, 0.5699], ["S", "4e", 0.0652, 0.1793, 0.1608], ["S", "4e", 0.3035, 0.1858, 0.4661], ["S", "4e", 0.3514, 0.062, 0.7459]], "relaxed_in": "r²SCAN+rVV10", "starting_structure": "a measured one from the Crystallography Open Database"}, "values": {"band_gap_eV": 1.56, "gap_type": "direct", "least_direct_gap_eV": 1.56, "sizes_of_the_largest_moments_within_atomic_spheres_μB": {"N": 0.31}}, "ground_state": {"method": "r²SCAN+rVV10", "program": "dft", "energy_above_hull_meV_per_atom": 438, "band_gap_eV": 0.76, "magnetic_order": "antiferromagnetic"}, "notes_on_the_results": {"notes": ["The remaining notes are on the crystal's structure and ground state.", "Its volume ends 6% smaller than in the measured structure from which it began. The calculation leaves out thermal and zero-point expansion."]}, "run_times": {"this_property": ["HSE06 single point with band energies (64 atoms, 6 k-points, bands at 7 k-points, spin-polarised): 1.9 min on 32 vCPUs (AMD EPYC)."]}}